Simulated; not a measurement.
{"formula": "Y2Rh3ZnSi4", "space_group": "P-4m2", "property": "optical response and colour of a metal", "method": {"name": "r²SCAN", "program": "dft", "known_error": "In our tests on 21 metals, its reflectance near 633 nm missed the measured one by 4 percentage points in the median, but by 19 to 28 in copper, TiN and AuAl₂, and in an earlier test by 38 in VN."}, "notes": ["The spectrum is that of independent particles, without local fields or spin–orbit coupling. The free electrons' damping isn't calculated, but taken as 0.1 eV. The transitions between bands are smeared by 0.1 eV, and their lifetimes, which would smooth peaks and dips, are left out.", "A reflectance is a flat surface's at normal incidence, and the colour is that of its mirror reflection in daylight. They and ε are means over polarisations. The film is free-standing and has that mean ε, and the sunlight is AM1.5G. The sphere is far smaller than the wavelength, and a value for a range is a mean over photon energy.", "The lowest plasmon is taken as the first energy at which ε₁ rises through zero with an ε₂ under 2, or under 5 if that zero is sharp. The strongest peak of energy loss can lie far higher. Over 8 eV ε₁ often grazes zero, so the plasmon can be many eV wide, and another zero could have counted. Its energy hasn't been tested against measurement."], "structure": {"cell": {"a": 4.072, "c": 10.011}, "sites": [["Y", "2g", 0, 0.5, 0.2542], ["Rh", "1a", 0, 0, 0], ["Rh", "2g", 0, 0.5, 0.6238], ["Zn", "1b", 0.5, 0.5, 0], ["Si", "1c", 0.5, 0.5, 0.5], ["Si", "1d", 0, 0, 0.5], ["Si", "2g", 0, 0.5, 0.8591]], "relaxed_in": "r²SCAN", "starting_structure": "a calculated one from the Alexandria database"}, "values": {"unscreened_plasma_energy_of_free_electrons_eV": 4.45, "least_unscreened_plasma_energy_over_polarisations_eV": 2.9, "polarisation_of_plasmon_and_onset": "across c", "lowest_plasmon_eV": 17.52, "interband_onset_eV": null, "reflectance_percent": {"450 nm": 39, "550 nm": 44, "633 nm": 55, "650 nm": 56}, "permittivity_at_633_nm": {"ε1": -4.8, "ε2": 11}, "interband_ε2": {"0.5 eV": 81, "0.75 eV": 50, "1 eV": 33, "1.25 eV": 22, "1.5 eV": 16, "2 eV": 11, "3 eV": 9.5, "5 eV": 7.5}, "plasmonic_quality_−ε1/ε2_at_633_nm": 0.43, "colour_CIELAB": {"L*": 74, "a*": 4, "b*": 7, "C*": 8}, "sunlight_absorbed_by_an_opaque_piece_percent": 39, "daylight_through_a_10_nm_film_percent": 39, "width_of_hyperbolic_range_eV": 0.0, "absorption_of_a_small_sphere_in_water_um2_per_um3": {"400 to 700 nm": 23, "700 to 1350 nm": 6.0}, "mean_interband_ε2_from_800_to_2500_nm": 37}, "ground_state": {"method": "r²SCAN", "program": "dft", "energy_above_hull_meV_per_atom": 73, "magnetic_order": "none"}, "notes_on_the_results": {"notes": ["The free electrons' plasma energy is 4.45 eV (5.1 across c and 2.9 along c). The plasmon is given for light polarised across c, where the crystal conducts best. That polarisation's ε₁ first rises through zero at 2.23 eV, but with an ε₂ of 8.8 that is too damped to count as a plasmon. The lowest zero that is sharp, or has little loss, is the plasmon at 17.52 eV.", "For light polarised across c, the ε₂ of the transitions between bands is already over 1 at 0.3 eV, the lowest energy that is looked at, so no onset is given. A clear window, in which it stays under 1 just above the plasmon, is looked for only where the plasmon lies under 5 eV.", "At 633 nm, depending on the polarisation, it reflects 52% across c and 59% along c, a contrast of 7 points.", "The absorption of a small sphere of it in water has no strong, clear peak between 0.5 and 5 eV, but rises to 52 μm² per μm³ by 5 eV. The sphere's plasmon needs ε₁ near −3.5 and a small ε₂.", "From 6.85 eV to 7.54 eV, ε₁ is negative for one polarisation and positive for another, and that is the widest of several such stretches. But to count as hyperbolic it has to be larger in size than ε₂ in both, and no such range is 0.05 eV wide. Within that stretch it comes nearest at 7.12 eV, where ε is 1.5 + 7.5i across c and −0.84 + 6.7i along c."]}, "run_times": {"this_property": ["r²SCAN single point with independent-particle optics (10 atoms, 384 k-points, 192-point k-mesh for the optics, 129 bands, k·p interpolation between the k-points): 48 s on 4 vCPUs (AMD EPYC)."]}}